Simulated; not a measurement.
{"formula": "Au2Al2Bi", "space_group": "I4/mmm", "property": "orbital make-up of the electronic states", "method": {"name": "r²SCAN, with Löwdin's projections of the states", "program": "our DFT code", "known_error": "In our tests on 61 crystals, our DFT code and VASP agreed within 0.05 eV on a centre and 1 point on a share nine times in ten, but another choice of orbitals often changes a share by 10 to 60% of itself, and typically moves a centre by 0.1 eV, or by 0.3 for an early metal's d and 0.7 for a metal's p."}, "notes": ["Our DFT code projects the states on free atoms' orbitals, made orthogonal by Löwdin's method, and our own script averages over energy, so counts and shares are approximate.", "A shell's centre is the mean energy of the middle 80% of its filled states, over all its element's atoms, and its marks are the means around their 10% and 90% points. Its count includes its share of the bonds, so a formally empty shell has one too.", "Energies are from the Fermi level, and states are counted down to −12 eV, or −17 for Al 3p, Bi 6s and Bi 6p. A shell may have gaps between its marks, so its centre is a mean and needn't be a level. Weight in a distant band can pull a mark far out, and the centre too.", "Densities of states are of both spins, and are converged to about 5%, except beside narrow peaks and in dips. Those at the Fermi level are averaged over about 0.1 eV, so beside a steep edge they take in its tail.", "The rest of the states lies in shells that aren't named, such as most elements' outer s, or in no orbital, as between the atoms. Most metals' empty p shells aren't projected on, so their neighbours' counts and shares take in part of that weight.", "These states are calculated without spin–orbit coupling, which would split Au 5d and Bi 6p."], "values": {"filled_shells": {"Au 5d": {"electrons_per_atom": 9.6, "centre_eV": -5.75, "lower_mark_eV": -6.8, "upper_mark_eV": -4.4}, "Al 3p": {"electrons_per_atom": 2.2, "centre_eV": -4.6, "lower_mark_eV": null, "upper_mark_eV": -0.8}, "Bi 6s": {"electrons_per_atom": 1.9, "centre_eV": -10.75, "lower_mark_eV": -12.2, "upper_mark_eV": -4.5}, "Bi 6p": {"electrons_per_atom": 3.1, "centre_eV": -3.01, "lower_mark_eV": -6.8, "upper_mark_eV": -0.6}}, "states_at_the_fermi_level_per_eV_per_atom": 0.32, "mean_states_per_eV_per_atom_in_ranges_from_the_fermi_level": {"−1.5 to 0 eV": 0.37, "−0.3 to 0 eV": 0.33, "0 to 0.3 eV": 0.34, "0 to 1.5 eV": 0.33}, "shares_at_the_fermi_level_percent": {"Al 3p": 31, "Bi 6p": 25, "Au 5d": 10, "Bi 6s": 1, "the rest": 32}, "states_at_the_fermi_level_per_eV_per_atom_of_its_element": {"Au 5d": 0.08, "Al 3p": 0.25, "Bi 6s": 0.022, "Bi 6p": 0.4}}, "structure": {"cell": {"a": 4.101, "c": 11.934}, "sites": [["Au", "4e", 0, 0, 0.3801], ["Al", "4d", 0, 0.5, 0.25], ["Bi", "2a", 0, 0, 0]], "relaxed_in": "r²SCAN", "starting_structure": "a calculated one from the Alexandria database"}, "ground_state": {"method": "r²SCAN", "program": "our DFT code", "energy_above_hull_meV_per_atom": 105, "magnetic_order": "none"}, "notes_on_the_results": {"notes": ["Part of Al 3p lies far down, among the s bands, which pull its lower mark down to −9.2 eV, so that isn't given as a value.", "Within 1.5 eV of the Fermi level the density of states, per eV and atom and averaged over about 0.1 eV, is highest (0.43) at +0.55 eV. Within 1.5 eV of the Fermi level it is lowest (0.26) at +1.25 eV."]}, "run_times": {"this_property": ["Our DFT code, r²SCAN single point with density of states (5 atoms, 9×9×9 k-mesh, 17×17×17 k-mesh for the density of states): 21 s on 4 vCPUs (AMD EPYC)."]}}